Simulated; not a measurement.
{"formula": "CdZn4O5", "space_group": "I-4m2", "property": "elastic stiffness", "method": {"name": "r²SCAN, from the stresses under strains of about 1% with the atoms relaxed, at 0 K", "program": "dft", "known_error": "In our tests of r²SCAN on semiconductors and insulators without moments, the bulk modulus was typically 6% from the measured one (167 crystals), and the shear modulus 4%, mostly too high (57)."}, "notes": ["The constants are the independent ones, in Voigt's notation, with x along a and y in the plane of a and b.", "The first three moduli are a polycrystal's, as Hill's means of Reuss's and Voigt's bounds, and they give the sound speeds and the Debye temperature. The hydrostatic bulk modulus is a single crystal's, in the limit of zero pressure. The minimum conductivity is Cahill's estimate of what vibrations alone would carry in the same solid fully disordered, at high temperature, and isn't the crystal's.", "An elastically stable crystal can still have unstable vibrations.", "The remaining notes are on the crystal's structure and ground state.", "The gap of an oxide of Zn, Cd, In or tetravalent Sn in r²SCAN is often half the real one."], "structure": {"cell": {"a": 3.276, "c": 23.46}, "sites": [["Cd", "2a", 0, 0, 0], ["Zn", "4e", 0, 0, 0.2028], ["Zn", "4e", 0, 0, 0.3914], ["O", "2c", 0, 0.5, 0.25], ["O", "4f", 0, 0.5, 0.0615], ["O", "4f", 0, 0.5, 0.6557]], "relaxed_in": "r²SCAN", "starting_structure": "a calculated one, made by putting other elements into a structure from the Materials Project or the Crystallography Open Database and relaxing it with the learned potential PET-OMat"}, "values": {"bulk_modulus_GPa": 140, "shear_modulus_GPa": 32.5, "young_modulus_GPa": 90.6, "poisson_ratio": 0.39, "elastically_stable": true, "elastic_constants_GPa": {"C11": 203, "C12": 84.6, "C13": 130, "C33": 167, "C44": 46.0, "C66": 16.8}, "density_g_per_cm3": 5.99, "hydrostatic_bulk_modulus_GPa": 140, "bulk_modulus_bounds_GPa": [140, 140], "shear_modulus_bounds_GPa": [28.0, 37.0], "universal_anisotropy_index": 1.6, "bulk_over_shear_modulus": 4.31, "young_moduli_along_x_y_z_GPa": [99.7, 99.7, 49.9], "linear_compressibilities_along_x_y_z_per_TPa": [2.59, 2.59, 1.96], "longitudinal_sound_speed_km_per_s": 5.53, "transverse_sound_speed_km_per_s": 2.33, "mean_sound_speed_km_per_s": 2.64, "debye_temperature_K": 337, "minimum_lattice_thermal_conductivity_W_per_m_K": 1.0}, "ground_state": {"method": "r²SCAN", "program": "dft", "energy_above_hull_meV_per_atom": 38, "magnetic_order": "none"}, "run_times": {"this_property": ["r²SCAN relaxation in a fixed cell for the elastic constants, 5 runs (10 atoms, 400 k-points): from 21 s (2 steps) to 74 s (5 steps) on 4 vCPUs (Intel Xeon), summing to 3.9 min.", "r²SCAN single point for the elastic constants (10 atoms, 400 k-points): 8 s on 4 vCPUs (AMD EPYC 9R45).", "Together these used 16 vCPU-minutes."]}}